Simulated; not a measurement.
{"formula": "PuS2Br2", "space_group": "C2/m", "property": "orbital make-up of the electronic states", "method": {"name": "r²SCAN+rVV10, with Löwdin's projections of the states", "program": "our DFT code", "known_error": "In our tests on 61 crystals, our DFT code and VASP agreed within 0.05 eV on a centre and 1 point on a share nine times in ten, but another choice of orbitals often changes a share by 10 to 60% of itself, and typically moves a centre by 0.1 eV, or by 0.3 for an early metal's d and 0.7 for a metal's p."}, "notes": ["Our DFT code projects the states on free atoms' orbitals, made orthogonal by Löwdin's method, and our own script averages over energy, so counts and shares are approximate.", "A shell's centre is the mean energy of the middle 80% of its filled states, over all its element's atoms, and its marks are the means around their 10% and 90% points. Its count includes its share of the bonds, so a formally empty shell has one too.", "Energies are from the valence-band top, and states are counted down to −12 eV, or −17 for Pu 6d, S 3p and Br 4p. A shell may have gaps between its marks, so its centre is a mean and needn't be a level. Weight in a distant band can pull a mark far out, and the centre too.", "In reality the 5f states of Pu are much changed by spin–orbit coupling and by correlation, which are left out, so their figures are only a rough guide.", "The shares of the highest filled and the lowest empty state are means over any states that are degenerate with them. Those within 0.3 eV can differ, since a flatter band nearby can outweigh that state.", "The rest of the states lies in shells that aren't named, such as most elements' outer s, or in no orbital, as between the atoms. Most metals' empty p shells aren't projected on, so their neighbours' counts and shares take in part of that weight.", "The d shell of Pu is wide enough to take in part of the neighbours' states, so its weight in the filled states can be too high.", "These states are calculated without spin–orbit coupling, which would split Br 4p.", "The remaining notes are on the crystal's structure and ground state.", "A partly filled 5f shell has several states in r²SCAN, and a calculation can end in one that is up to 0.1 eV per atom above the lowest, with another gap and another ranking of the magnetic orders.", "r²SCAN puts the filled 5f levels of plutonium too high and the empty ones too low, so the real gap may be much wider than r²SCAN's, as it was by 1.5 to 2 eV in our tests of three dioxides.", "r²SCAN+rVV10 can choose the wrong magnetic order, or give one to a crystal that really has none."], "caution": "The crystal's structure or ground state is in some doubt; see the notes after the results.", "values": {"filled_shells": {"Pu 6d": {"electrons_per_atom": 2.3, "centre_eV": null, "lower_mark_eV": null, "upper_mark_eV": -1.1}, "Pu 5f": {"electrons_per_atom": 5.1, "centre_eV": -1.21, "lower_mark_eV": -2.4, "upper_mark_eV": -0.4}, "S 3p": {"electrons_per_atom": 4.1, "centre_eV": -2.73, "lower_mark_eV": null, "upper_mark_eV": -0.3}, "Br 4p": {"electrons_per_atom": 5.2, "centre_eV": -2.28, "lower_mark_eV": -3.5, "upper_mark_eV": -1.2}}, "shares_within_0.3_eV_of_the_valence_band_top_percent": {"S 3p": 53, "Pu 5f": 32, "Br 4p": 9, "Pu 6d": 3, "the rest": 2}, "shares_within_0.3_eV_of_the_conduction_band_bottom_percent": {"Pu 5f": 88, "S 3p": 5, "Br 4p": 5, "Pu 6d": 2, "the rest": 1}, "shares_of_the_highest_filled_state_percent": {"S 3p": 64, "Pu 5f": 25, "Br 4p": 7, "Pu 6d": 3, "the rest": 1}, "shares_of_the_lowest_empty_state_percent": {"Pu 5f": 96, "Br 4p": 1, "Pu 6d": 1, "S 3p": 1, "the rest": 1}}, "structure": {"cell": {"a": 7.147, "b": 12.669, "c": 6.976, "beta": 111.66}, "sites": [["Pu", "4g", 0, 0.1478, 0], ["S", "4i", 0.1169, 0, 0.3113], ["S", "4i", 0.3051, 0, 0.1516], ["Br", "8j", 0.2618, 0.3068, 0.249]], "relaxed_in": "r²SCAN+rVV10", "starting_structure": "a calculated one from the Alexandria database"}, "ground_state": {"method": "r²SCAN+rVV10", "program": "our DFT code", "energy_above_hull_meV_per_atom": 22, "magnetic_order": "antiferromagnetic", "kind_of_order_is_decided_in_this_method": false}, "notes_on_the_results": {"notes": ["Part of Pu 6d lies far down, among the s bands, which pull its lower mark down to −14.6 eV, and can pull its centre too, which comes out at −4.99 eV, so neither is given as a value.", "Part of S 3p lies far down, among the s bands, which pull its lower mark down to −5.4 eV, so that isn't given as a value.", "The remaining notes are on the crystal's structure and ground state.", "The ground state's moments on plutonium are the spins alone, without the orbital moments that spin–orbit coupling brings. The real moments on plutonium, and their order, may be quite different, or they may vanish.", "The magnetic order is undecided, since the lowest states are too close to rank with confidence."]}, "run_times": {"this_property": ["Our DFT code, r²SCAN+rVV10 single point with density of states (20 atoms, 75 k-points, 405-point k-mesh for the density of states, spin-polarised): 55 s on 16 vCPUs (AMD EPYC)."]}}